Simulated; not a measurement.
{"formula": "CaSnI4", "space_group": "P2/m", "property": "refractive index and optical absorption", "method": {"name": "r²SCAN+rVV10 by independent particles, moved to HSE06's gap, without excitons, local fields, phonons or spin–orbit coupling", "program": "dft", "known_error": "In our tests on 54 crystals with direct gaps over 1.2 eV, it missed the refractive index measured below the gap by 3% on average, while Abbe numbers were about a quarter too high, and absorption near the edge was often only half the measured."}, "notes": ["Local fields would lower the index and the absorption most for light polarised perpendicular to its layers. In our tests on four layered semiconductors, that index less the one within the layers was 0.2 to 0.6 too high, so a large birefringence may be half the real one, and a small one many times too small or of the wrong sign. If p, d or f levels of I form a band edge, spin–orbit coupling mixes them, which can shrink the spread between polarisations.", "The onsets share the error of HSE06's gap. In our tests on 31 oxides and halides of Zn, Cd, Ga, In, Ge, Sn or Sb, HSE06's gap was nearly always narrower than the measured one, by 0.55 eV on average.", "Coordinates of k are in the reciprocal axes of the conventional cell.", "The remaining notes are on the crystal's structure and ground state.", "The gap of a halide in r²SCAN+rVV10 is typically 25 to 35% too narrow, by our tests.", "With spin–orbit coupling a gap in r²SCAN+rVV10 is usually too narrow, so it needn't be nearer the real one than the gap without."], "caution": "Some of these results are doubtful; see the notes after them.", "structure": {"cell": {"a": 6.968, "b": 4.469, "c": 7.818, "beta": 90.4}, "sites": [["Ca", "1a", 0, 0, 0], ["Sn", "1f", 0, 0.5, 0.5], ["I", "2m", 0.2601, 0, 0.3282], ["I", "2n", 0.2559, 0.5, 0.8382]], "relaxed_in": "r²SCAN+rVV10", "starting_structure": "a calculated one from the Alexandria database"}, "values": {"refractive_index_at_long_wavelengths": 2.28, "electronic_permittivity": 5.22, "refractive_index_at_589_nm": 2.45, "refractive_index_at_589_nm_by_polarisation": {"perpendicular to the bc plane": 2.39, "along b": 2.47, "along c": 2.48}, "birefringence_at_long_wavelengths": 0.068, "birefringence_at_589_nm": 0.091, "abbe_number": 10, "onset_of_direct_absorption_at_1_per_μm_eV": 3.23, "onset_above_band_gap_eV": 0.2, "onset_of_direct_absorption_at_10_per_μm_eV": 3.51, "direct_absorption_at_589_nm_per_μm": 0, "efficiency_of_an_ideal_solar_cell_0.5_μm_thick_by_direct_absorption_percent": 2.5}, "ground_state": {"method": "r²SCAN+rVV10", "program": "dft", "energy_above_hull_meV_per_atom": 0, "magnetic_order": "none"}, "notes_on_the_results": {"notes": ["Every transition is moved up by 0.39 eV, which makes the least direct gap 3.14 eV, as in HSE06. The band gap in HSE06 is 3.03 eV, and without phonons nothing is absorbed between the two.", "The transition across r²SCAN+rVV10's least direct gap, at the zone-boundary point k = (0, 0, 0.5), is allowed: its Kane energy 2|p|²/m is 1.50 eV, as a mean over polarisations.", "Some polarisation reaches 1 per μm at 3.16 eV, and at 3.47 eV all of them do, a spread of 0.32 eV. The first polarisation lies at 26° from c and the last along b, 90° apart.", "Up to 10 eV, the mean ε₂, smoothed by 0.1 eV, has peaks of 7.2 at 4.0 eV, 10 at 5.1 eV and 4.6 at 7.2 eV.", "Sunlight (AM1.5G) offers 1.7 mA/cm² above the band gap of 3.03 eV, of which a film 500 nm thick on a mirror, with no reflection at its front, absorbs 1.0 by direct transitions. With only the radiative loss of a perfect absorber with that gap, a film's efficiency would be 2.5%.", "Spin–orbit coupling, which is left out, narrows the least direct gap by 0.19 eV, and may move the onsets by as much."]}, "run_times": {"this_property": ["HSE06 single point with band energies (6 atoms, 48 k-points, bands at 8 k-points): 24 s on 16 vCPUs (Intel Xeon).", "r²SCAN+rVV10 single point with independent-particle optics (6 atoms, 72 k-points, 92 bands, k·p interpolation between the k-points): 64 s on 4 vCPUs (Intel Xeon).", "r²SCAN+rVV10 single point with independent-particle optics (6 atoms, 72 k-points, 1 k-point for the optics, 22 empty bands): 42 s on 4 vCPUs (Intel Xeon).", "Together these used 13 vCPU-minutes."]}}